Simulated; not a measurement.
{"formula": "Li3MnN2", "space_group": "Cmcm", "property": "orbital make-up of the electronic states", "method": {"name": "r²SCAN, with Löwdin's projections of the states", "program": "our DFT code", "known_error": "In our tests on 61 crystals, our DFT code and VASP agreed within 0.05 eV on a centre and 1 point on a share nine times in ten, but another choice of orbitals often changes a share by 10 to 60% of itself, and typically moves a centre by 0.1 eV, or by 0.3 for an early metal's d and 0.7 for a metal's p."}, "notes": ["Our DFT code projects the states on free atoms' orbitals, made orthogonal by Löwdin's method, and our own script averages over energy, so counts and shares are approximate.", "A shell's centre is the mean energy of the middle 80% of its filled states, over all its element's atoms, and its marks are the means around their 10% and 90% points. Its count includes its share of the bonds, so a formally empty shell has one too.", "What a shell has below the lowest energy that is counted, as in the 2s bands of N, O and F, is left out, so its count can be short.", "Energies are from the Fermi level, and states are counted down to −12 eV. A shell may have gaps between its marks, so its centre is a mean and needn't be a level. Weight in a distant band can pull a mark far out, and the centre too.", "Densities of states are of both spins, and are converged to about 5%, except beside narrow peaks and in dips. Those at the Fermi level are averaged over about 0.1 eV, so beside a steep edge they take in its tail.", "The rest of the states lies in shells that aren't named, such as most elements' outer s, or in no orbital, as between the atoms. Most metals' empty p shells aren't projected on, so their neighbours' counts and shares take in part of that weight.", "The remaining notes are on the crystal's structure and ground state.", "r²SCAN can give a metal moments that are too large, or that the real one lacks, and can choose the wrong order."], "caution": "The crystal's structure or ground state is in some doubt; see the notes after the results.", "structure": {"cell": {"a": 6.966, "b": 6.247, "c": 5.861}, "sites": [["Li", "4c", 0, 0.2358, 0.25], ["Li", "8e", 0.302, 0, 0], ["Mn", "4c", 0, 0.8359, 0.25], ["N", "4a", 0, 0, 0], ["N", "4c", 0, 0.5654, 0.25]], "relaxed_in": "r²SCAN", "starting_structure": "a calculated one from the Alexandria database"}, "values": {"filled_shells": {"Mn 3d": {"electrons_per_atom": 5.5, "centre_eV": -2.92, "lower_mark_eV": -5.8, "upper_mark_eV": -0.7}, "N 2p": {"electrons_per_atom": 4.4, "centre_eV": -4.25, "lower_mark_eV": -5.9, "upper_mark_eV": -2.1}}, "states_at_the_fermi_level_per_eV_per_atom": 0.23, "mean_states_per_eV_per_atom_in_ranges_from_the_fermi_level": {"−1.5 to 0 eV": 0.34, "−0.3 to 0 eV": 0.16, "0 to 0.3 eV": 0.24, "0 to 1.5 eV": 0.26}, "shares_at_the_fermi_level_percent": {"Mn 3d": 60, "N 2p": 28, "the rest": 12}, "states_at_the_fermi_level_per_eV_per_atom_of_its_element": {"Mn 3d": 0.83, "N 2p": 0.19}}, "ground_state": {"method": "r²SCAN", "program": "our DFT code", "energy_above_hull_meV_per_atom": 87, "magnetic_order": "antiferromagnetic"}, "notes_on_the_results": {"notes": ["Within 1.5 eV of the Fermi level the density of states, per eV and atom and averaged over about 0.1 eV, is highest (0.72) at the lower end of that range. Within 1.5 eV of the Fermi level it is lowest (0.11) at +0.45 eV.", "The remaining notes are on the crystal's structure and ground state.", "Another structure of this formula, one from the Materials Project in space group Ia-3, lies 40 meV per atom below the crystal.", "In its magnetic order, a distortion shifts atoms by up to 0.04 Å, which is averaged out in the structure that is given.", "Without a U, r²SCAN may turn an insulating nitride with moments into a metal: in our tests HSE06 opened a gap of over 0.3 eV in 12 of 40 such metals."]}, "run_times": {"this_property": ["Our DFT code, r²SCAN single point with density of states (48 atoms, 90 k-points, 660-point k-mesh for the density of states, spin-polarised): 6.1 min on 16 vCPUs (Intel Xeon)."]}}